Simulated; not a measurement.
{"material": "amorphous Cu₇₄Y₂₆", "nominal_atomic_percent": {"Cu": 74.0, "Y": 26.0}, "how_its_cells_were_made": "The learned potential PET-MAD-S 1.6 cooled 6 melts of about 100 atoms (starting temperature 1500 to 1700 K) at 12 to 13 K/ps, with its pressure corrected to DFT's, to 45% of their starting temperature, and then to 300 K in a few ps. VASP, in r²SCAN at one k-point, without spin, then relaxed each glass's atoms and volume at 0 K. So fast a quench leaves more disorder than a real glass has, and the composition may really crystallise or unmix.", "cell": "Number 6 of 6. One cell's values scatter about the glass's.", "atoms_in_the_cell": {"Cu": 74, "Y": 26}, "structure": {"method": "A learned potential's quench, relaxed in r²SCAN by VASP.", "cubic_cell_side_angstrom": 11.762, "positions_angstrom": {"Cu": [[3.7, 5.98, 6.96], [8.92, 0.57, 6.49], [8.84, 4.99, 8.25], [6.63, 11.74, 5.03], [3.73, 8.18, 5.93], [11.02, 10.82, 6.42], [9.64, 3.2, 6.73], [3.2, 0.88, 4.56], [2.13, 5.65, 1.35], [4.03, 4.43, 0.24], [9.01, 2.58, 1.41], [3.52, 9.74, 0.88], [11.71, 11.53, 10.63], [8.31, 2.58, 8.89], [0.68, 0.99, 1.11], [10.04, 8.1, 7.77], [7.87, 8.9, 8.57], [6.0, 8.83, 5.28], [3.97, 4.24, 5.38], [8.03, 5.08, 5.54], [3.03, 0.45, 1.91], [10.97, 8.59, 5.11], [3.4, 3.79, 7.93], [5.38, 10.47, 9.57], [0.31, 2.33, 10.78], [3.32, 9.73, 8.42], [1.33, 0.48, 6.17], [7.29, 6.74, 0.3], [7.91, 6.93, 7.07], [1.87, 8.52, 4.38], [5.39, 0.94, 3.01], [7.34, 6.39, 9.59], [6.56, 2.93, 1.97], [6.14, 10.55, 7.19], [6.79, 8.79, 10.79], [2.81, 10.41, 5.98], [2.85, 7.18, 8.94], [1.62, 4.56, 3.75], [5.33, 2.17, 5.19], [5.76, 8.4, 1.76], [5.8, 6.4, 5.65], [7.73, 0.64, 2.42], [1.42, 5.59, 7.7], [11.2, 8.75, 1.19], [9.59, 6.73, 1.36], [6.1, 4.48, 4.04], [10.79, 10.15, 8.82], [9.68, 9.14, 3.1], [9.49, 4.97, 3.44], [1.92, 8.19, 1.72], [11.5, 6.58, 9.15], [1.16, 1.89, 3.54], [9.31, 11.48, 4.09], [11.39, 4.05, 8.48], [4.88, 1.88, 0.42], [3.97, 2.86, 10.05], [5.75, 5.38, 1.73], [9.75, 1.77, 10.91], [6.83, 1.32, 7.2], [1.83, 2.16, 8.86], [1.38, 11.23, 8.39], [1.77, 6.28, 5.44], [8.12, 4.79, 1.55], [5.81, 1.25, 9.82], [10.94, 1.32, 5.33], [8.12, 8.96, 1.2], [1.19, 10.45, 0.98], [10.57, 1.44, 2.89], [7.48, 1.44, 11.74], [0.02, 6.52, 0.14], [11.06, 3.51, 4.36], [4.54, 5.38, 9.41], [7.26, 10.1, 3.26], [2.42, 2.56, 0.28]], "Y": [[6.55, 3.97, 10.9], [3.84, 6.6, 3.46], [8.09, 11.5, 9.38], [11.76, 6.78, 3.1], [1.21, 8.83, 10.52], [6.21, 4.07, 7.37], [9.83, 4.67, 10.84], [1.39, 3.22, 6.13], [1.76, 4.83, 10.33], [10.65, 5.83, 6.2], [7.58, 7.1, 3.45], [0.51, 10.87, 3.74], [5.99, 10.99, 0.59], [4.34, 7.25, 11.53], [1.05, 8.55, 7.15], [4.25, 10.14, 3.61], [9.56, 8.16, 10.6], [9.86, 11.27, 0.97], [3.74, 3.16, 2.73], [11.73, 3.68, 1.61], [8.17, 2.45, 4.44], [8.53, 9.59, 5.94], [4.05, 0.84, 7.47], [2.93, 0.12, 10.71], [5.45, 7.89, 8.15], [10.99, 1.27, 8.28]]}}, "density": {"method": "The volume that VASP's r²SCAN gave after the learned potential's quench.", "known_error": "Against 31 measured amorphous metals it was 3% high on average, and its root-mean-square error in a change was 9%.", "g_per_cm3": 7.16}, "resistivity": {"method": "Calculated by the Kubo–Greenwood formula, in r²SCAN without spin, by our plane-wave PAW DFT code, at 500 eV on a shifted 3×3×3 mesh. The formula's delta function is broadened to a half-width of 0.1 eV at 1/e of its height. The conductivity is averaged over the axes. The structure is VASP's relaxed one, with no thermal motion, so the temperature enters only by the Fermi function. Spin–orbit coupling, localisation beyond the cell, and a real sample's impurities, voids and surfaces are left out.", "known_error": "It narrowly missed our bar on 93 measured amorphous metals with under 40% of Mn, Fe and Co. It was about 10% low on average, and the root-mean-square error of the logarithm was 26% (32% among films), against 53% for one constant. By a split made afterwards, the 71 that are based on transition metals give 21% against 28%, with 83% of clearly different pairs in the right order, where our bar is 85%. All ten that measure over 300 µΩ cm came out at 0.4 to 0.7 of that. Only one of the 93 held nitrogen, and none was a boride or phosphide of an early transition metal.", "at_300_k_microohm_cm": 114.0, "at_other_broadenings_microohm_cm": {"0.05 eV": 118.0, "0.2 eV": 113.0, "0.4 eV": 120.0}, "notes_on_the_results": {"cautions": ["Among the checked alloys that were calculated at 100 to 200 µΩ cm, one constant did as well as this method (22%), so a small difference from another such alloy may not be real."]}}, "density_of_states": {"method": "Our sums over the same levels, in r²SCAN without spin, by our plane-wave PAW DFT code, each broadened by exp(−x²/s²) with s = 0.15 eV, and counting both spins.", "known_error": "It wasn't checked against measurements. A measured Sommerfeld coefficient is larger than the bare one, by the electrons' coupling to vibrations and spins.", "at_the_fermi_level_per_ev_and_atom": 0.51}, "run_times": ["r²SCAN ground state and Kubo–Greenwood sums in our DFT code (100 atoms): 394 s on 16 vCPUs (AMD EPYC)."]}